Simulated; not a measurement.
{"formula": "LaHfIr2Zn", "space_group": "I-4m2", "property": "electric field gradients and quadrupole couplings", "method": {"name": "r²SCAN", "program": "dft", "known_error": "These runs use's own PAW data, which differ from the ground state's."}, "notes": ["The gradients are for atoms at rest. Vzz is the tensor's principal value of largest size. A coupling is the size of eQVzz/h, for the isotope's tabulated quadrupole moment Q (Stone, IAEA, INDC(NDS)-0833, 2021).", "Spin–orbit coupling is left out, which can move the gradients at and beside Hf and Ir. In our tests it moved some heavy elements' by next to nothing, and Bi's in Bi₂Se₃ by over half."], "caution": "Some of these results are doubtful; see the notes after them.", "structure": {"cell": {"a": 4.127, "c": 11.935}, "sites": [["La", "2a", 0, 0, 0], ["Hf", "2c", 0, 0.5, 0.25], ["Ir", "4e", 0, 0, 0.3895], ["Zn", "2d", 0, 0.5, 0.75]], "relaxed_in": "r²SCAN", "starting_structure": "a calculated one from the Alexandria database"}, "values": {"sites": {"La": {"Vzz_1e21_V_per_m2": 10.3, "asymmetry": 0.0, "isotope": "139La", "quadrupole_coupling_size_MHz": 51.1, "highest_NQR_line_MHz": 10.9}, "Hf": {"Vzz_1e21_V_per_m2": 4.92, "asymmetry": 0.0, "isotope": "177Hf", "quadrupole_coupling_size_MHz": 401, "highest_NQR_line_MHz": 85.9}, "Ir": {"Vzz_1e21_V_per_m2": -23.8, "asymmetry": 0.51, "Vzz_axis": "along c (towards a neighbouring Ir)", "isotope": "191Ir", "quadrupole_coupling_size_MHz": 470, "highest_NQR_line_MHz": 245}, "Zn": {"Vzz_1e21_V_per_m2": 0.17, "asymmetry": 0.0, "isotope": "67Zn", "quadrupole_coupling_size_MHz": 0.491, "highest_NQR_line_MHz": 0.147}}}, "ground_state": {"method": "r²SCAN", "program": "dft", "energy_above_hull_meV_per_atom": 68, "magnetic_order": "none"}, "notes_on_the_results": {"notes": ["By Löwdin's projections in the DFT code, Ir's d orbitals hold 8.19 electrons, and dxy + dx²−y² − (dxz + dyz)/2 − dz² is +0.13, with z along the axis of Vzz. These counts move charge from anions to cations, so they compare only between sites with like neighbours, and to about 0.03 electron. A positive imbalance makes Vzz more positive, but uneven p orbitals, which aren't counted, often outweigh it.", "The gradient at Ir is less sure than the known error says.", "At La, Hf and Zn, a coarser mesh of k-points may change the gradient by up to a quarter, or by 0.04 × 10²¹ V/m² where it is small."]}, "run_times": {"this_property": ["r²SCAN single point with electric field gradients (5 atoms, 4,000 k-points): 69 s on 4 vCPUs (Intel Xeon).", "r²SCAN single point with electric field gradients on a coarser k-mesh as a check (5 atoms, 1,944 k-points): 52 s on 4 vCPUs (Intel Xeon).", "r²SCAN single point (5 atoms, 864 k-points): 36 s on 4 vCPUs (AMD EPYC).", "Together these used 10 vCPU-minutes."]}}